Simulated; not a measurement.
{"formula": "MgZnGa6", "space_group": "P4/mmm", "property": "plasma frequency and Fermi velocity", "method": {"name": "r²SCAN", "program": "The DFT code and BoltzTraP2 26.3.1", "known_error": "In our tests on 28 metals, its plasma frequencies missed the measured ones by 13% in the median and were mostly too high, most of all in the magnets Fe and FeSn, at 1.7 and 2.6 times the measured."}, "notes": ["BoltzTraP2 interpolated the bands from 2658 irreducible k-points. The sums over the Fermi surface are at 300 K, without spin–orbit coupling. The plasma frequency is Drude's, unscreened. All electrons are taken to have one mean free path λ, which isn't calculated. Correlations that make electrons heavier are left out."], "values": {"plasma_frequency_eV": 6.63, "rms_fermi_velocity_1e5_m_per_s": 10.7, "resistivity_times_mean_free_path_1e-16_ohm_m2": 12.6, "lowest_plasma_frequency_eV": 5.69, "highest_plasma_frequency_eV": 7.06, "resistivity_times_mean_free_path_along_best_axis_1e-16_ohm_m2": 11.5, "resistivity_times_mean_free_path_along_worst_axis_1e-16_ohm_m2": 15.6}, "structure": {"cell": {"a": 4.051, "c": 9.06}, "sites": [["Mg", "1a", 0, 0, 0], ["Zn", "1b", 0, 0, 0.5], ["Ga", "2h", 0.5, 0.5, 0.1347], ["Ga", "4i", 0, 0.5, 0.3158]], "relaxed_in": "r²SCAN", "starting_structure": "a calculated one from the Alexandria database"}, "ground_state": {"method": "r²SCAN", "program": "dft", "energy_above_hull_meV_per_atom": 76, "magnetic_order": "none"}, "notes_on_the_results": {"notes": ["The plasma frequency is 7.06 eV in the ab plane and 5.69 along c, with a root mean square of 6.63. On their own k-mesh, these sums have 0.27 states per eV and atom at the Fermi level.", "The resistivity times λ is 11.5 × 10⁻¹⁶ Ω m² in the ab plane and 15.6 along c, with a harmonic mean of 12.6.", "The remaining notes are on the crystal's structure and ground state.", "The crystal's relaxation began in space group C2/m with 8 atoms in the primitive cell, and ended within 0.03 Å of the higher symmetry of space group P4/mmm."]}, "run_times": {"this_property": ["r²SCAN single point with band energies, 8 runs (8 atoms, 300 k-points): from 6 s (bands at 320 k-points) to 31 s (bands at 1,329 k-points) on 16 vCPUs, summing to 2.0 min.", "BoltzTraP2, band interpolation and Boltzmann transport, 4 runs (8 atoms, 7 bands): from 15 s (140 irreducible k-points) to 37 s (2,658 irreducible k-points) on 4 vCPUs (AMD EPYC), summing to 97 s.", "Together these used 38 vCPU-minutes."]}}